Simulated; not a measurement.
{"series": "Si on Al's site in AlSb, at each charge, as a scatterer of heat", "what_changes": "the charge", "about": "These values are gathered from the members' own records, and the series may have further members that aren't given here. A pair of members is compared in the methods that have both. The methods disagree on it if two put it in opposite orders, each by more than any stated margin, and it's otherwise too close to tell if one is within that margin. Signs are counted likewise. A percentage is null where the mean size is within the margin. Agreement between methods doesn't show that they're right.", "quantities": [{"quantity": "the thermal resistivity that 1e20 defects per cm³ add at 300 K, in m K/kW", "methods_and_checks": ["Each value is from VASP's force constants in that method, our T-matrix for one defect, and phono3py's Boltzmann equation, with our own sum over the three lowest branches. HSE06 and PBEsol take part of their force constants from r²SCAN, so the three aren't independent. Scattering by free carriers is left out, and for dopants that give them the measured added resistivity is typically four times r²SCAN's. For other impurities r²SCAN's is typically off by a factor of 1.6, either way. Both missed our pass mark of 1.5. Defects nearly always lower the conductivity, so the tally of signs says little here."]}, {"quantity": "the fall in the conductivity, as a mean over directions, at 300 K with 1e20 defects per cm³, in per cent", "methods_and_checks": ["Each value is from VASP's force constants in that method, our T-matrix for one defect, and phono3py's Boltzmann equation, with our own sum over the three lowest branches. HSE06 and PBEsol take part of their force constants from r²SCAN, so the three aren't independent. Scattering by free carriers is left out, and for dopants that give them the measured added resistivity is typically four times r²SCAN's. For other impurities r²SCAN's is typically off by a factor of 1.6, either way. Both missed our pass mark of 1.5. Defects nearly always lower the conductivity, so the tally of signs says little here."]}, {"quantity": "the guest's mean stiffness against being moved alone, as a change in per cent from that of the atom that it replaces", "methods_and_checks": ["Each value is from VASP's force constants in that method, our T-matrix for one defect, and phono3py's Boltzmann equation, with our own sum over the three lowest branches. HSE06 and PBEsol take part of their force constants from r²SCAN, so the three aren't independent. Scattering by free carriers is left out, and for dopants that give them the measured added resistivity is typically four times r²SCAN's. For other impurities r²SCAN's is typically off by a factor of 1.6, either way. Both missed our pass mark of 1.5."]}]}